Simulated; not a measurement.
{"formula": "NaCuMnCl5", "space_group": "C2/c", "property": "orbital make-up of the electronic states", "method": {"name": "r²SCAN+U+rVV10 (U = 1.7 eV on Mn), with Löwdin's projections of the states", "program": "our DFT code", "known_error": "In our tests on eleven compounds of Cr to Ni, VASP's U, which acts on other orbitals than our DFT code's, gave the d states 1 to 9 points more of the valence edge, in one made the lowest empty state another band's, and moved the d states' centre up by up to 0.4 eV and the anion's p down by up to 0.6 in the five where those were compared, while another choice of orbitals often changes a share by 10 to 60% of itself."}, "notes": ["Our DFT code projects the states on free atoms' orbitals, made orthogonal by Löwdin's method, and our own script averages over energy, so counts and shares are approximate.", "A shell's centre is the mean energy of the middle 80% of its filled states, over all its element's atoms, and its marks are the means around their 10% and 90% points. Its count includes its share of the bonds, so a formally empty shell has one too.", "Energies are from the valence-band top, and states are counted down to −12 eV, or −17 for Cl 3p. A shell may have gaps between its marks, so its centre is a mean and needn't be a level. Weight in a distant band can pull a mark far out, and the centre too.", "The U lowers the filled states of the shell that it acts on and raises the empty ones, so these figures depend on its size.", "The shares of the highest filled and the lowest empty state are means over any states that are degenerate with them. Those within 0.3 eV can differ, since a flatter band nearby can outweigh that state.", "The rest of the states lies in shells that aren't named, such as most elements' outer s, or in no orbital, as between the atoms. Most metals' empty p shells aren't projected on, so their neighbours' counts and shares take in part of that weight.", "The remaining notes are on the crystal's structure and ground state.", "r²SCAN binds monovalent Cu in halides too weakly against divalent Cu and the metal, by 0.3 to 0.5 eV for each Cu atom in our tests against measurement. So it makes the real CuCl, CuBr and CuI unstable, and halides with less Cu too stable.", "r²SCAN+U+rVV10 can choose the wrong magnetic order, or give one to a crystal that really has none."], "caution": "The crystal's structure or ground state is in some doubt; see the notes after the results.", "values": {"filled_shells": {"Cu 3d": {"electrons_per_atom": 9.4, "centre_eV": -2.02, "lower_mark_eV": -3.9, "upper_mark_eV": -0.6}, "Mn 3d": {"electrons_per_atom": 5.2, "centre_eV": -2.99, "lower_mark_eV": -4.2, "upper_mark_eV": -0.9}, "Cl 3p": {"electrons_per_atom": 5.6, "centre_eV": -2.24, "lower_mark_eV": -4.2, "upper_mark_eV": -0.5}}, "shares_within_0.3_eV_of_the_valence_band_top_percent": {"Cl 3p": 69, "Cu 3d": 14, "Mn 3d": 14, "the rest": 3}, "shares_within_0.3_eV_of_the_conduction_band_bottom_percent": {"Cu 3d": 49, "Cl 3p": 45, "Mn 3d": 3, "the rest": 3}, "shares_of_the_highest_filled_state_percent": {"Cl 3p": 65, "Mn 3d": 23, "Cu 3d": 9, "the rest": 4}, "shares_of_the_lowest_empty_state_percent": {"Cu 3d": 57, "Cl 3p": 40, "the rest": 3}}, "structure": {"cell": {"a": 7.928, "b": 10.364, "c": 9.92, "beta": 102.49}, "sites": [["Na", "4c", 0.25, 0.25, 0], ["Cu", "4e", 0, 0.103, 0.25], ["Mn", "4e", 0, 0.4369, 0.25], ["Cl", "4e", 0, 0.6605, 0.25], ["Cl", "8f", 0.0551, 0.2564, 0.4159], ["Cl", "8f", 0.2107, 0.0396, 0.8332]], "relaxed_in": "r²SCAN+U+rVV10 (U = 1.7 eV on Mn)", "starting_structure": "a calculated one from the Alexandria database"}, "ground_state": {"method": "r²SCAN+U+rVV10", "program": "our DFT code", "energy_above_hull_meV_per_atom": 149, "magnetic_order": "antiferromagnetic"}, "notes_on_the_results": {"notes": ["The remaining notes are on the crystal's structure and ground state.", "The crystal's relaxation moved far from the starting structure.", "The crystal has moments on Cu, which has no U, and in our tests on such compounds the gap in r²SCAN+U+rVV10 was typically a third of HSE06's."]}, "run_times": {"this_property": ["Our DFT code, r²SCAN+U+rVV10 single point with density of states (32 atoms, 36 k-points, 252-point k-mesh for the density of states, spin-polarised): 3.6 min on 16 vCPUs (Intel Xeon)."]}}